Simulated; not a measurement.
{"formula": "Ta4FeRu3", "space_group": "I4/mmm", "property": "magnetocrystalline anisotropy and orbital moments", "method": {"name": "r²SCAN with spin–orbit coupling, in the projected form, by second variation, summed by tetrahedra", "program": "dft", "known_error": "On 20 ferromagnetic metals in our tests, given their measured structures and orders, it had the measured easy direction for 16 and the anisotropy constant within a factor of two for 10, but another order can reverse its sign. r²SCAN has no unique form for spins that can tilt. On 60 random magnets with small cells, in the DFT code but with smearing, older PAW data and coarser k-meshes, the spin–orbit part in its multicollinear form, which we trust less, differed from the projected form's by a median of 21%, and had the other sign for 6. In the projected form, second variation came within 10% of self-consistent runs for 56 of the 58 of those that had both."}, "notes": ["These values belong to the calculated collinear order, which may well not be the real one, and another order would have others.", "With so heavy an element, second variation can be a third off a self-consistent result.", "The anisotropy is for 0 K, and includes the dipolar energy. We haven't tested the orbital moments against measurements.", "An element's sites are numbered as they come in the structure.", "The remaining notes are on the crystal's structure and ground state.", "r²SCAN puts the magnetic metals Cr, Fe and Co too low in energy beside many of their compounds, so one that has been made can seem unstable, most of all where that element is among its competing phases.", "A non-collinear magnetic order, of which none was calculated, may be lower.", "r²SCAN can give a metal moments that are too large, or that the real one lacks, and can choose the wrong order."], "caution": "Some of these results are doubtful; see the notes after them.", "values": {"anisotropy_constant_MJ_per_m3": -0.19, "anisotropy_energy_meV_per_magnetic_atom": -0.15, "easy_plane_at_right_angles_to": "c", "direction_is_clear_of_the_k_point_error": false, "spin_magnetisation_T": 0.23, "orbital_moments_μB": {"spins along c": {"Ta": 0.007, "Fe": 0.076, "Ru1": 0.021, "Ru2": -0.002}, "spins along [110]": {"Ta": 0.012, "Fe": 0.076, "Ru1": 0.009, "Ru2": 0.005}}}, "structure": {"cell": {"a": 4.421, "c": 12.651}, "sites": [["Ta", "8g", 0, 0.5, 0.1216], ["Fe", "2a", 0, 0, 0], ["Ru", "2b", 0, 0, 0.5], ["Ru", "4e", 0, 0, 0.2514]], "relaxed_in": "r²SCAN", "starting_structure": "a calculated one from the Alexandria database"}, "ground_state": {"method": "r²SCAN", "program": "dft", "energy_above_hull_meV_per_atom": 44, "magnetic_order": "ferromagnetic", "kind_of_order_is_decided_in_this_method": false}, "notes_on_the_results": {"notes": ["Spin–orbit coupling is added to the collinear state by second variation. In r²SCAN the spin moments within atomic spheres are Fe 2.12, Ru1 0.29, Ru2 0.15 μB.", "The spins come out lying in the plane at right angles to c. Along c they cost 0.146 meV per magnetic atom more, so K = −0.189 MJ/m³, to within about 0.187 from the k-points and how they are summed. K is too near its error, so which direction is easier isn't settled.", "In meV per magnetic atom, the energy along [110] less that along c is made of +0.151 from spin–orbit coupling in second variation with smearing, −0.289 from removing the smearing and −0.008 from the dipolar fields between the atoms (without a sample's shape). Half the change in each element's spin–orbit energy is Ta +0.078, Fe +0.004, Ru +0.075. That splits what two elements cause together equally between them, and would add up to the first part if second order were exact. The shares leave out what removing the smearing adds, so they are at best a rough guide to which element causes the anisotropy.", "Orbital moments are means over a site's atoms, projected on orthogonalised (Löwdin) atomic orbitals, in second variation, and positive where parallel to the atom's spin.", "The anisotropy field 2|K|/M would be 2.10 T, but no field, magnetic hardness or energy product is given as a value, since K's sign isn't settled.", "The dipolar part is summed over the spin density of the run without spin–orbit coupling. It leaves out each atom's field on itself, taking an atom to be all the points that lie nearest to it.", "In its projected form, r²SCAN sees the spin density only along the direction that is being tested, so a tilt of the spins away from that direction has no exchange field.", "The finest k-mesh has 11,664 points. The directions' energies are summed on it by tetrahedra, which have no smearing but converge more slowly with the k-mesh. The density, the spin and orbital moments and the elements' shares have a Gaussian smearing of 0.1 eV. The PAW data and the cutoff, of 561 eV, are the defaults of the DFT code.", "The remaining notes are on the crystal's structure and ground state.", "The magnetic order is undecided, since the lowest states are too close to rank with confidence."]}, "run_times": {"this_property": ["r²SCAN single point (8 atoms, 432 k-points, spin-polarised): 46 s on 4 vCPUs (Intel Xeon).", "NumPy and SciPy, dipolar sum over the spin density: 5 s on 4 vCPUs (Intel Xeon).", "r²SCAN single point with force-theorem magnetic anisotropy, continued from the converged state, 2 runs (8 atoms, 432 k-points, spin-polarised): 6.8 min (3,456-point k-mesh for the non-self-consistent bands) and 13 min (11,664-point k-mesh for the non-self-consistent bands) on 4 vCPUs (Intel Xeon).", "Together these used 82 vCPU-minutes."]}}